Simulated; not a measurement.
{"property": "binding of a point defect to a dislocation", "host": "BAs", "host_structure": "zinc-blende", "dislocation": "90° Shockley partial", "burgers_vector": "1/6⟨112⟩, 1.95 Å long", "line": "⟨110⟩", "glide_plane": "{111}", "core": "B core", "form": "glide set, with the double-period reconstruction", "defect": "Al in place of B", "series": ["Substitutes for B, and its vacancy, at the 90° Shockley partial (B core; double period) in BAs, by defect", "Al in place of B at the dislocations of BAs, by dislocation"], "definition": "The defect's energy in the perfect crystal less that at its best place found at the core, each over the same cell without it, so that a positive value means attraction. The defect is defined by the atoms added and removed, and may take any shape. The main value has the Fermi level at the middle of each method's own gap, and on each side the charge that HSE06 makes stable there, among those found. The cores' own bands keep their filling.", "cell": "A periodic cell of 576 atoms, 13.5 Å long along the line, has two straight dislocations of opposite sign, joined by a ribbon of intrinsic stacking fault. Each lies 17 Å from the nearest other, and the cell was strained to cancel its mean stress, except along the line. The two cores are chemically unlike, and can carry opposite charges, which shifts each one's electrostatic potential. One dislocation takes the defect.", "method": "Plane-wave PAW DFT in our DFT code, at 0 K, with no vibrations or spin–orbit coupling. Every run has a cutoff of 330 eV (the middle of its fade, and below the program's default for many elements), with our DFT code's larger frozen core for As, and Gaussian smearing of 0.01 eV. r²SCAN relaxed the structures, at its own lattice. The values in HSE06 and a dielectric-dependent r²SCAN hybrid (10.7% exact exchange, which is 1/ε∞ in r²SCAN) are single points on those. Each supercell's energy follows our DFT code's search for lower electronic states, magnetic ones included. The reference is a perfect supercell of 576 atoms with the same length along the line. Forces are under 0.02 eV/Å, at the k-point (¼, ¼, ¼). Charged cells have Kumagai and Oba's correction, with r²SCAN's static permittivity (a mean of 9.4), and the two cells are aligned by the potential at the atoms farthest from the cores. A charge counts only where our own test finds its carriers bound to the defect, and not spread through the cell or along a core. A carrier that only a hybrid's own relaxation would trap is missed.", "search": "At the core the learned potential PET-MAD made 66 relaxations, from unlike sites and from random leaps. At each charge of the main search another learned potential relaxed 46 starts. DFT relaxed 21 structures: the lowest of those and some sites picked for their strain or bonding, and at other charges its own lowest and some with a bond opened. The perfect crystal was searched likewise, with 3 in DFT.", "known_errors": "This kind of calculation missed its small check against measurements. In Si, r²SCAN binds neutral O 44% and neutral B 90% more strongly than measured, and neutral Au 53% more weakly, though measurements average over sites. A weaker check of sites, mostly against images of nitride alloys, passed with 9 of 10: in eight cases in GaN, AlN and diamond (four from one experiment) r²SCAN puts the solute on the observed side of the core, as its size alone would, and in GaN it picks the dislocation that gathers more Al, but not the one that gathers more Mg. Binding energies in other hosts, and the charge levels, are unchecked. In 15 repeats, a cell with 1.8 times the atoms changed r²SCAN's binding by 0.025 eV (3%) on average, and by up to 0.08 eV (20%) for a charged dopant in GaAs. In 5, a longer line changed it by 0.016 eV (1%) on average. In 29 random cases, two searches from different seeds, one twice as wide and neither with exchanges of atoms, gave main values within 0.05 eV in 25. For a vacancy and an interstitial in SiC they differed by 0.6 and 0.7 eV (19 and 66%). In 6 cases the energy at some charge differed by over 0.1 eV, so the other charges and the levels are less sure. On 67 bindings in 14 semiconductors, r²SCAN in VASP differed by 0.024 eV (2%) on average, and at most by 0.18 eV (43%), for Cu in InP. That leaves out five in which VASP ended in another spin state, and those in which it gave no value. In 58 tests of r²SCAN, PBEsol and RPBE on small cells, these settings gave forces within 0.5% of those at 600 eV with the default cores.", "doubts": ["Some of these results are doubtful; see the notes after them."], "charge": {"at_the_core": 0, "in_the_perfect_crystal": 0}, "binding_energy_eV": {"r²SCAN": 1.08, "HSE06": 1.11, "dielectric-dependent r²SCAN hybrid": 1.11}, "agreement": "All find attraction. They span 0.03 eV, or 3% of their mean size.", "by_charge": {"+2": {"r²SCAN at the core": "4 As at 2.34–2.38 Å, 0.0 μB, but not stable while the clean core is neutral, so the core itself may hold these carriers", "r²SCAN in the perfect crystal": "leaves holes in a band"}, "+1": {"r²SCAN at the core": "4 As at 2.35–2.37 Å, 1.0 μB, but not stable while the clean core is neutral, so the core itself may hold these carriers", "r²SCAN in the perfect crystal": "not calculated"}, "0": {"r²SCAN at the core": "4 As at 2.33–2.37 Å, 0.0 μB", "r²SCAN in the perfect crystal": "4 As at 2.30 Å, 0.0 μB", "binding_eV": {"r²SCAN": 1.08, "HSE06": 1.11}}, "−2": {"r²SCAN at the core": "changes the other dislocation's bonds, probably by passing carriers to it", "r²SCAN in the perfect crystal": "leaves electrons in a band"}}, "charge_levels": {"about": "Transitions between the charges that count, in eV above the perfect crystal's valence edge, so with no shallow, hydrogen-like ones. HSE06 has only the charges that r²SCAN makes stable, or nearly so, in or near its gap, at the core or in the crystal. The core's are given only within the window in which the clean core stays neutral, as judged by the clean array's bands and by opening a bond to trap two carriers.", "r²SCAN": {"crystal's_gap": 1.4, "in_the_perfect_crystal": "none found", "window": [0.11, 0.54], "at_the_core": "none found", "binding_eV_with_the_Fermi_level_at_the_window's_ends": [1.08, 1.08]}, "HSE06": {"crystal's_gap": 1.84, "in_the_perfect_crystal": "none found", "window": [0.13, 0.98], "at_the_core": "none found", "binding_eV_with_the_Fermi_level_at_the_window's_ends": [1.11, 1.11]}}, "by_place": {"about": "r²SCAN's binding at each unlike place that it relaxed, with the charge 0 there and in the perfect crystal.", "columns": ["x from the core's middle (Å)", "y", "the clean site's volume (% over the crystal's)", "nearest atoms", "binding (eV)"], "rows": [[-0.1, -2.7, 7.9, "4 As at 2.33–2.37 Å", 1.08], [0.0, -2.6, 6.9, "4 As at 2.32–2.39 Å", 0.96], [0.7, 0.1, -6.4, "1 B + 3 As at 2.07–2.39 Å", 0.76], [-0.7, 0.1, -7.5, "1 B + 3 As at 2.06–2.39 Å", 0.67], [7.9, -8.4, 0.3, "4 As at 2.30–2.31 Å", 0.04, "between the dislocations"], [1.9, 2.9, -7.7, "4 As at 2.26–2.29 Å", -0.89]]}, "structures_in_r²SCAN": {"about": "Of the main states. Atoms are given in Å from the guest, with z along the line, and at the core y normal to {111}. The crystal's nearest neighbours are 2.07 Å apart. A Löwdin charge depends on its basis, and suits only a comparison of the two places.", "clean_core": {"period_ang": 6.77, "in_6.77_ang_of_line": {"rings_of_3_4_5_or_7_atoms": {"5": 4, "7": 8}, "atoms_without_their_four_usual_neighbours": {"B bonded to 3 As and 1 B": 4}}, "shortest_and_longest_bonds_ang": {"B–As": [2.0, 2.22], "B–B": [1.79, 1.79]}, "least_and_greatest_bond_angle_deg": [91, 134]}, "at_the_core": {"ang_from_the_core's_middle": 2.7, "side": "away from the extra half-plane (stretched)", "clean_site's_Voronoi_volume_percent_over_the_crystal's": 7.9, "clean_site's_neighbours": {"As": 4}, "electron's_potential_energy_at_the_clean_site_over_the_far_atoms'_eV": 0.03, "nearest_atoms": "4 As at 2.33–2.37 Å", "ang_off_its_site": 0.09, "host_atoms_that_moved_over_0.3_bonds": 0, "Lowdin_charge_e": 0.3, "moment_added_to_the_cell_muB": 0.0, "atoms": ["Al 0.00 0.00 0.00", "As -0.61 2.22 -0.35", "As 1.26 -0.79 -1.82", "As -2.19 -0.85 0.08", "As 1.28 -0.82 1.82", "B 0.74 2.88 1.03", "B 0.24 -0.03 3.39", "B 0.24 -0.02 -3.45", "B -3.09 -0.08 -1.64", "B 1.12 -2.88 -1.67", "B -1.97 -2.92 0.07", "B -3.06 -0.08 1.81", "B 1.13 -2.90 1.74", "B 3.23 -0.08 -1.63"]}, "in_the_perfect_crystal": {"nearest_atoms": "4 As at 2.30 Å", "ang_off_its_site": 0.0, "host_atoms_that_moved_over_0.3_bonds": 0, "Lowdin_charge_e": 0.28, "moment_added_to_the_cell_muB": 0.0, "relaxation_volume_from_the_cell's_pressure_ang3": 16.9, "atoms": ["Al 0.00 0.00 0.00", "As 1.09 -0.77 1.87", "As 1.09 -0.77 -1.87", "As -2.17 -0.77 0.00", "As 0.00 2.30 0.00", "B 0.01 -0.01 3.44", "B 0.01 -0.01 -3.44", "B -2.99 -0.01 1.72", "B -2.99 -0.01 -1.72", "B -0.99 2.82 1.72", "B -0.99 2.82 -1.72", "B 1.99 2.82 0.00", "B -2.00 -2.82 0.00", "B 2.99 -0.01 1.73", "B 1.00 -2.82 1.73", "B 2.99 -0.01 -1.73", "B 1.00 -2.82 -1.73"]}}, "notes_on_the_results": {"doubts": ["In r²SCAN the clean cell would itself take up charge at that Fermi level, so the neutral line isn't the true reference there."]}, "run_times": ["r²SCAN relaxation of the host alone in the dipole's cell, with a search for lower electronic states, in our DFT code (576 atoms): 20 s on one H100.", "a search of a defect's sites and shapes, with the learned potential PET-MAD, 2 runs (576 atoms): 245 to 344 s each on 16 vCPUs (AMD EPYC 9755).", "r²SCAN relaxation of the defect in the dipole's cell, with a search for lower electronic states, in our DFT code, 21 runs (576 atoms): 21 to 43 s each on one H100.", "relaxations with a learned potential, and not DFT, 7 runs (576 atoms): 4 to 10 s each on one shared H100.", "HSE06 single point of the defect in the dipole's cell, with a search for lower electronic states, in our DFT code, 3 runs (576 atoms): 34 to 55 s each on one H100.", "HSE06 single point of the host alone in the dipole's cell, with a search for lower electronic states, in our DFT code (576 atoms): 34 s on one H100.", "r²SCAN relaxation of carriers that the clean core traps, in the dipole's cell, with a search for lower electronic states, in our DFT code, 2 runs (576 atoms): 23 to 40 s each on one H100.", "dielectric-dependent r²SCAN hybrid single point of the defect in the dipole's cell, with a search for lower electronic states, in our DFT code (576 atoms): 43 s on one H100.", "dielectric-dependent r²SCAN hybrid single point of the host alone in the dipole's cell, with a search for lower electronic states, in our DFT code (576 atoms): 42 s on one H100.", "r²SCAN relaxation of the host alone in the perfect supercell, with a search for lower electronic states, in our DFT code (576 atoms): 20 s on one H100.", "r²SCAN relaxation of the defect in the perfect supercell, with a search for lower electronic states, in our DFT code, 3 runs (576 atoms): 20 to 26 s each on one H100.", "HSE06 single point of the defect in the perfect supercell, with a search for lower electronic states, in our DFT code (576 atoms): 37 s on one H100.", "HSE06 single point of the host alone in the perfect supercell, with a search for lower electronic states, in our DFT code (576 atoms): 38 s on one H100.", "dielectric-dependent r²SCAN hybrid single point of the defect in the perfect supercell, with a search for lower electronic states, in our DFT code (576 atoms): 53 s on one H100.", "dielectric-dependent r²SCAN hybrid single point of the host alone in the perfect supercell, with a search for lower electronic states, in our DFT code (576 atoms): 47 s on one H100."]}